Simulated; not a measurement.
{"step": "IrHF5* + H* → IrF5* + H2*", "face": "Ir(111)", "about": "Part of a network of reactions for the thermal atomic layer deposition of Ir on itself. The slab was cut from the crystal at rev-vdW-DF2's lattice (a = 3.859 Å), and is 11.1 Å thick, with its lowest 67% of atoms held. In rev-vdW-DF2's tests of this slab with Cl, CO and an adatom, a finer k-mesh than the energies' moved an energy of adsorption by up to 0.02 eV (1.0%), a wider cell (where the site was the same) by 0.05 eV (2.3%), and more held layers by 0.06 eV (2.9%), where the percentages are of those energies' mean size.", "method": "Plane-wave PAW DFT in our DFT code. rev-vdW-DF2 made the structures and vibrations, from starts that learned potentials proposed, and r²SCAN+rVV10, optB88-vdW and RPBE are single points on those structures. optB88-vdW is close kin to rev-vdW-DF2, so their agreement shows little, and RPBE has no dispersion, so it binds large fragments too weakly. A star marks what is adsorbed. Each fragment is alone in its cell on a clean face, where a film that grows is crowded and rough. Energies are electronic, with no zero-point energy unless they say so. The slab is Ir96, with its lowest 64 atoms held, in a cell of 1.03 nm² by 27.5 Å, with a dipole correction. Its k-mesh is 2×2 shifted for structures and 3×3 shifted for energies, which are extrapolated from a Gaussian smearing of 0.2 eV. Each energy had a search for lower electronic states. rev-vdW-DF2's also tested for a magnet, and the other methods have spin only where it found one. Reactants and products are each at their lowest found, and apart, from runs that aren't among those timed here. For a metal complex that any cycle doses, a whole silane, H2, O2, O3 and N2O, that is only among the forms in which it lands from the gas.", "search": "The learned potential PET-MAD began 36 scans and 80 guesses with the bonds half made, and refined the lowest.", "known_errors": ["Against 9 binding energies of H, O and small molecules on Ru, Rh and Ir, derived from measurements, the mean absolute error was 0.33 eV (29% of the mean size) in rev-vdW-DF2, 0.49 (43%) in r²SCAN+rVV10, 0.33 (29%) in optB88-vdW and 0.29 (25%) in RPBE. In rev-vdW-DF2, all of them were too strong. RPBE's error is mostly that of NH₃ and two alkanes, which it binds too weakly or not at all. In rev-vdW-DF2, 7 differences between them of over 0.2 eV (0.61 on average) were 25% off, and 100% had the right sign. So rev-vdW-DF2 missed our pass mark (0.2 eV and 25%, with differences under 50% off and 85% right in sign). Trends between faces are barely tested. No measured case had a halogen, a precursor or a large ligand, or was on Mo or a compound.", "In all 26 whole reactions that were checked against tabulated enthalpies (of metal halides, carbonyls and RuO₄), all four methods put the way from the gaseous precursor to the film too far uphill, by a mean 1.6 to 1.9 eV a molecule (47% to 57% of the mean size). Their spread doesn't show this error, and how it's shared among the steps is unknown.", "A random 162 steps were searched again on PET-MAD alone, about three times as hard and from another seed. In rev-vdW-DF2 its top was over 0.1 eV lower (about 14% of a typical barrier) in 24, and that much higher in 11. Only 10 of the lower ones were converged saddles that lead to the products, and those were at most 0.5 eV lower.", "As a test of the program alone, VASP made r²SCAN+rVV10 single points on the same structures for 1099 steps of smaller fragments without spin. Its barriers differed from our DFT code's by a mean 0.004 eV (0.6% of their mean size), and by at most 0.03."], "outcome": "Its barrier is unknown, which doesn't show that the step is slow. The search with the potential found no path from these reactants to these products.", "reaction_energy_eV": {"rev-vdW-DF2": 0.35, "r²SCAN+rVV10": 0.4, "optB88-vdW": 0.29, "RPBE": 0.49, "range": "0.20 eV, 52% of their mean size (0.11 eV without RPBE)", "signs": "agree"}, "run_times": ["a search for a fragment's poses with the learned potential PET-MAD (103 atoms): 939 s on 16 vCPUs (AMD EPYC).", "a search for a step's saddles with the learned potential PET-MAD (104 atoms): 2,444 s on 16 vCPUs (AMD EPYC)."]}